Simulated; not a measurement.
{"property": "core-level binding energies and their shifts (XPS)", "surface": "bare W(110)", "species": "H2 (hydrogen), adsorbed whole. 2 of its H are each bonded to 1 W of the surface.", "structure_from": "r²SCAN+rVV10 in our DFT code relaxed it, after a search with a learned potential. It's the lowest structure found in which the adsorbate stays whole, but the search also met a lower product of a reaction. In that functional it lies at -0.57 eV from the clean slab and the free adsorbate.", "series": ["Core levels after adsorption of light diatomic gases on bare W(110), changing the molecule", "Core levels after adsorption of H2 on the close-packed faces of bare metals, changing the metal", "Core levels after adsorption of H2 on the metals, nitrides and oxides that meet in selective deposition, changing the surface"], "slab": "The slab was cut from the bulk crystal, with 4 atomic layers. The lowest 2 are held at the bulk's places. Here its cell has 64 W and 2 H in all, on 1.13 nm², which makes 0.88 of the added species per nm².", "definition": "A binding energy is the energy that takes one electron out of that atom's core shell, with the other electrons relaxed and the nuclei held, as in the main line of an X-ray photoelectron spectrum (XPS). It counts from the Fermi level. For a shift from a gas, the clean face's work function is added. A shift is this line less the other, so that a positive one is a higher binding energy. Its initial-state part is the change in the depth of the shell's Kohn–Sham level without a hole, and its final-state part is the rest, which is negative where the hole is better screened. Satellites, multiplets and vibrations are left out.", "method": "Plane-wave PAW DFT in VASP 6.6.1, in r²SCAN, RPBE and PBEsol, all on that one structure, with a cutoff of 450 eV, real-space projectors, Gaussian smearing of 0.15 eV, a Γ-centred 3×3 mesh, and the Coulomb kernel cut off across the vacuum. The PAW files are W_sv_GW and H. Each energy is the difference of two self-consistent total energies, with and without the hole (ΔSCF). The hole is spherical and has no spin, and the rest of the core is frozen. The runs have no spin. The electron goes to the Fermi level. Our own classical correction, for a charge and its mirror image with the calculated dipole, takes out the repulsion of the hole's periodic images. Charges are Bader's, from critic2, and count the hole's own. They're only a rough guide to a shift, since a hole makes its atom's basin swell, and the border between two atoms of one element moves easily. So a species' gain of Bader electrons overstates what the hole draws from the slab, most of all where its atom is bonded to the surface. A bond here is a distance within about 0.4 Å of the sum of two covalent radii.", "scale": "The calculation gives only differences, so each functional is made to match one measured line of each element, which no shift depends on: W 4f7/2 at 31.4 eV from the Fermi level in tungsten (as given by the X-Ray Data Booklet).", "known_errors": "Our lab check was on faces of metals, clean and with atoms or small molecules. r²SCAN missed 19 measured shifts of the substrate's own top atoms by 0.07 eV on average, or 20% of their mean size (RPBE by 0.06 eV and PBEsol by 0.06 eV), and by 0.1 at most, and had the right sign in 15 of the 15 of 0.2 eV or more. It missed 34 binding energies by 0.20 eV on average, or 0.05% (RPBE by 0.26 eV and PBEsol by 0.27 eV), and by 0.7 at most. In a change of those from one species or surface to another it missed by 0.29 eV, or 23% of the changes' mean size. That met our own marks. It had no case like this one, with such a species on this sort of substrate, so these values' errors may be larger. On the molecules by which we chose the PAW files, r²SCAN's shifts differed on average from those of all-electron PySCF, whose whole core relaxes, by 0.07 eV for W (1%; 4 molecules; 0.03 eV in the final-state part alone). In tests on Al, Cu or Ru, a line moved by 0.02 eV on average and 0.07 at most with the holes twice as far apart, at the same coverage (6 holes, in PBEsol); by 0.01 eV on average and 0.02 at most with a finer k-mesh (6 holes, in PBEsol); by 0.04 eV on average and 0.14 at most with a cutoff of 600 eV and exact projectors (6 holes, in r²SCAN). At the top of a tall species the holes' distance moved one by 0.11 eV. No thicker slab of a metal was tested. No shift of a surface species from a free molecule was checked against measurements, and such a one also has the error of the face's vacuum level. The lines are for this coverage, and include the field of the species in the other cells. In three PBEsol tests outside metals, a quarter of the coverage moved a line by 0.14 to 0.37 eV, or 14 to 27% of the species' change to the vacuum level. A line also depends on its structure: bonds 0.02 Å shorter moved one molecule's Hf 4f by 0.22 eV.", "doubts_on_the_structure": ["It counts as whole, but has 1 H–H bond stretched by over 18%, and so has gone part of the way to a reaction."], "substrate": {"about": "Its own lines are of a hole in a supercell of 64 atoms of the bulk crystal, at the slab's calculated lattice. The scales' crystals have lattices of their own, so even a pure metal's line can differ a little from the one that sets its scale.", "binding_energy_eV": {"W 4f7/2": {"r²SCAN": 31.39, "RPBE": 31.39, "PBEsol": 31.39}}, "clean_face's_work_function_eV": {"r²SCAN": 4.92, "RPBE": 4.68, "PBEsol": 4.92}, "work_function_with_the_species_in_r²SCAN_eV": 4.73}, "lines": [{"line": "W 4f7/2", "atom": "W1", "which_is": "surface W bonded to 2 H and 10 W", "atoms_like_it_with_itself": 1, "bond_lengths_ang": {"H": [1.86, 1.86], "W": "2.74 to 3.17"}, "height_over_the_clean_face's_outermost_heavy_atom_ang": 0.1, "binding_energy_eV": {"r²SCAN": 30.98, "RPBE": 31.02, "PBEsol": 31.02}, "shifts": [{"from": "the substrate's own line", "eV": {"r²SCAN": -0.41, "RPBE": -0.37, "PBEsol": -0.38}, "initial-state_part_in_r²SCAN_eV": -0.31, "final-state_part_in_r²SCAN_eV": -0.1}], "in_r²SCAN": {"bader_charge_without_and_with_the_hole_e": [0.11, -0.49], "correction_for_the_hole's_images_already_included_eV": 0.0}}], "agreement_of_the_functionals": {"shifts_whose_sign_they_agree_on": 1, "shifts_whose_sign_they_disagree_on": 0, "their_mean_span": "0.03 eV, or 8% of the shifts' mean size"}, "clean_face's_top_atoms'_binding_energies_in_r²SCAN_eV": ["W bonded to 10 W, 0.0 Å deep: 31.16", "W bonded to 14 W, 2.2 Å deep: 31.40"], "structure": {"about": "In Å, with z along the outward normal. The atoms with lines are numbered, and the rest of the species and the slab's nearest atoms follow.", "cell_ang": [[10.951, 0.0, 0.0], [-3.65, 10.325, 0.0], [0.0, 0.0, 19.0]], "atoms": ["W1 0.00 0.00 0.00", "H 0.36 -0.26 1.81", "H -0.37 0.26 1.81", "W -0.92 -1.30 -2.24", "W 0.92 1.30 -2.24", "W -2.75 0.00 -0.06", "W 0.92 -2.59 -0.06", "W -0.92 2.59 -0.06", "W 2.75 0.00 -0.06", "W -1.82 1.29 -2.22", "W 1.82 -1.29 -2.22", "W -1.83 -2.58 -0.08", "W 1.83 2.58 -0.08"]}, "run_times": ["the ground state of a slab in VASP, in PBEsol and then RPBE and then r²SCAN (66 atoms): 2,633 s on 16 vCPUs (AMD EPYC).", "a core hole of a slab in VASP, in PBEsol and then RPBE and then r²SCAN (66 atoms): 8,620 s on 16 vCPUs (AMD EPYC)."]}